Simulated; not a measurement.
{"formula": "MnSn2S4", "space_group": "Cmmm", "property": "Bader charges", "method": {"name": "r²SCAN, with Bader's analysis of the density", "program": "our DFT code", "known_error": "In our tests on over 100 crystals, our DFT code's and VASP's mean charges of an element differed by 0.01 e in the median, and by about 0.3 e at most, in perchlorates, where our DFT code's match a calculation with all the electrons."}, "notes": ["A Bader charge is not an oxidation state: in a salt it's usually smaller, and in an alloy it also counts how the atoms share the space.", "Our own script averages the atoms' charges, and gives any maximum of the density on a bond between two like atoms of a non-metal or metalloid to those atoms.", "Electrons between the atoms, as in an electride, count as an atom's unless the density has a maximum there.", "The values leave out spin–orbit coupling.", "The remaining notes are on the crystal's structure and ground state.", "Without a U, r²SCAN can turn an insulating sulfide or selenide with moments into a metal, as r²SCAN did GaV₄S₈ in our tests, though most such metals had no gap in HSE06 either.", "r²SCAN can give a metal moments that are too large, or that the real one lacks, and can choose the wrong order."], "structure": {"cell": {"a": 7.906, "b": 10.501, "c": 3.793}, "sites": [["Mn", "2a", 0, 0, 0], ["Sn", "4f", 0.25, 0.25, 0.5], ["S", "4h", 0.218, 0, 0.5], ["S", "4i", 0, 0.2473, 0]], "relaxed_in": "r²SCAN", "starting_structure": "a calculated one from the Alexandria database"}, "values": {"mean_charges_e": {"Mn": 1.3, "Sn": 1.32, "S": -0.99}, "mean_basin_volumes_Å3": {"Mn": 11.2, "Sn": 18.1, "S": 27.4}}, "ground_state": {"method": "r²SCAN", "program": "our DFT code", "energy_above_hull_meV_per_atom": 125, "magnetic_order": "antiferromagnetic"}, "run_times": {"this_property": ["Our DFT code, r²SCAN single point with Bader charges (14 atoms, 320 k-points, spin-polarised): 25 s on 16 vCPUs (AMD EPYC)."]}}